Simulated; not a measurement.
{"formula": "HgFe2Br6Cl2", "space_group": "P-3", "property": "refractive index and optical absorption", "method": {"name": "r²SCAN+U+rVV10 by independent particles, moved to HSE06's gap, without excitons, local fields, phonons or spin–orbit coupling", "program": "dft", "known_error": "We have no test on magnets, and in our tests on 54 other crystals with direct gaps over 1.2 eV, it missed the refractive index measured below the gap by 3% on average."}, "notes": ["In a magnet one shift for all transitions is crude, and those within an ion's own shell, which colour many such crystals, are missing. Its magnetic order, with its orbitals, has less symmetry than the given structure, and so adds to any difference between polarisations. Domains, or warmth, would average that part out. Local fields would lower the index and the absorption most for light polarised perpendicular to its layers. In our tests on four layered semiconductors, that index less the one within the layers was 0.2 to 0.6 too high, so a large birefringence may be half the real one, and a small one many times too small or of the wrong sign. If p, d or f levels of Hg form a band edge, spin–orbit coupling mixes them, which can brighten a weak or forbidden transition, though not one that parity forbids, and can shrink the spread between polarisations.", "The onsets share the error of HSE06's gap. In our tests on 44 magnetic insulators of 3d metals, HSE06 missed the measured gap, mostly an edge of absorption, by 0.7 eV on average, and was usually too wide.", "The remaining notes are on the crystal's structure and ground state.", "In our tests on five chlorides and bromides, the gap in r²SCAN with a U was up to 1.5 eV too narrow.", "r²SCAN+U+rVV10 can choose the wrong magnetic order, or give one to a crystal that really has none."], "caution": "Some of these results are doubtful; see the notes after them.", "structure": {"cell": {"a": 6.671, "c": 9.273}, "sites": [["Hg", "1a", 0, 0, 0], ["Fe", "2d", "1/3", "2/3", 0.2636], ["Br", "6g", -0.0097, 0.3355, 0.1783], ["Cl", "2d", "1/3", "2/3", 0.4945]], "relaxed_in": "r²SCAN+U+rVV10 (U = 2.5 eV on Fe)", "starting_structure": "a calculated one from the Alexandria database"}, "values": {"refractive_index_at_long_wavelengths": 2.02, "electronic_permittivity": 4.09, "refractive_index_at_589_nm": 2.19, "birefringence_at_long_wavelengths": 0.008, "birefringence_at_589_nm": 0.012, "abbe_number": null, "onset_of_direct_absorption_at_1_per_μm_eV": 2.75, "onset_above_band_gap_eV": 0.22, "onset_of_direct_absorption_at_10_per_μm_eV": 2.99, "direct_absorption_at_589_nm_per_μm": 0, "efficiency_of_an_ideal_solar_cell_0.5_μm_thick_by_direct_absorption_percent": 8.3}, "ground_state": {"method": "r²SCAN+U+rVV10", "program": "dft", "energy_above_hull_meV_per_atom": 86, "magnetic_order": "antiferromagnetic"}, "notes_on_the_results": {"notes": ["Every transition is moved up by 0.73 eV, which makes the least direct gap 2.57 eV, as in HSE06. The band gap in HSE06 is 2.53 eV, and without phonons nothing is absorbed between the two.", "The transition across r²SCAN+U+rVV10's least direct gap is forbidden or nearly so: its Kane energy 2|p|²/m is under 0.01 eV. The first transition at that point whose mean Kane energy is 1 eV or more lies 2.40 eV higher.", "Some polarisation reaches 1 per μm at 2.60 eV, and at 2.86 eV all of them do, a spread of 0.26 eV. By axis, it is first reached at 2.74 eV across c and 2.79 eV along c. In between, the strongest absorption falls back to 0.91 per μm, at 2.69 eV.", "Up to 10 eV, the mean ε₂, smoothed by 0.1 eV, has peaks of 4.5 at 3.4 eV and 1.8 at 6.5 eV.", "The mean index rises by 0.2148 from 656 to 486 nm, for an Abbe number of 5.6, which doesn't count, since the crystal absorbs at or near those wavelengths.", "Sunlight (AM1.5G) offers 5.8 mA/cm² above the band gap of 2.53 eV, of which a film 500 nm thick on a mirror, with no reflection at its front, absorbs 4.1. With only the radiative loss of a perfect absorber with that gap, a film's efficiency would be 8.3%.", "The order of its spins splits polarisations that the given structure makes alike, so the spread of the onsets is unsure, and the birefringence may owe something to that order.", "The remaining notes are on the crystal's structure and ground state.", "In its magnetic order, a distortion shifts atoms by up to 0.01 Å, which is averaged out in the structure that is given."]}, "run_times": {"this_property": ["HSE06 single point with band energies (22 atoms, 12 k-points, bands at 6 k-points, spin-polarised): 66 s on 32 vCPUs (Intel Xeon).", "r²SCAN+U+rVV10 single point with independent-particle optics (22 atoms, 72 k-points, 251 bands, k·p interpolation between the k-points, spin-polarised): 2.5 min on 16 vCPUs (AMD EPYC).", "r²SCAN+U+rVV10 single point with independent-particle optics (22 atoms, 72 k-points, 1 k-point for the optics, 63 empty bands, spin-polarised): 2.0 min on 16 vCPUs (Intel Xeon).", "Together these used 1.8 vCPU-hours."]}}